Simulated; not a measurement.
{"formula": "Ca2NbWN5", "space_group": "Cmc2_1", "property": "band gap", "method": {"name": "HSE06, without phonons or spin–orbit coupling, but for the values that name the coupling", "program": "dft", "known_error": "In our tests on 150 semiconductors to which it gave 1 to 4 eV, HSE06 missed the measured gap by 0.3 eV on average, and was up to about 1 eV too narrow in ionic ones."}, "notes": ["HSE06's band edges were sought on its k-mesh, at points where the ground state's bands lie at or near their edges, and where its own levels pointed to a narrower gap. So a place that symmetry doesn't fix is usually taken from those bands, and is only rough.", "The change that spin–orbit coupling makes to the gap is from HSE06 made self-consistent with it.", "Coordinates of k are in the reciprocal axes of the conventional cell."], "values": {"band_gap_eV": 2.76, "gap_type": "indirect", "valence_top_at": "near k = (0.2, 1, 0)", "conduction_bottom_at": "near k = (0.2, 0, 0)", "least_direct_gap_eV": 2.93, "least_direct_gap_at": "near k = (0.2, 0.52, 0)", "band_gap_with_spin_orbit_eV": 2.74, "least_direct_gap_with_spin_orbit_eV": 2.91}, "structure": {"cell": {"a": 3.298, "b": 13.641, "c": 10.892}, "sites": [["Ca", "4a", 0, 0.0937, 0], ["Ca", "4a", 0, 0.1448, 0.3408], ["Nb", "4a", 0, 0.2271, 0.6178], ["W", "4a", 0, 0.4465, 0.2276], ["N", "4a", 0, 0.0441, 0.6389], ["N", "4a", 0, 0.2778, 0.0076], ["N", "4a", 0, 0.3137, 0.261], ["N", "4a", 0, 0.3587, 0.6596], ["N", "4a", 0, 0.4961, 0.8764]], "relaxed_in": "r²SCAN", "starting_structure": "a calculated one from the Alexandria database"}, "ground_state": {"method": "r²SCAN", "program": "dft", "energy_above_hull_meV_per_atom": 41, "band_gap_eV": 2.1, "band_gap_with_spin_orbit_eV": 2.07, "magnetic_order": "none"}, "run_times": {"this_property": ["HSE06 single point with band energies, 2 runs (18 atoms): 17 s (20 k-points, bands at 1 k-point) and 45 s (81 k-points, bands at 8 k-points) on 16 vCPUs (AMD EPYC).", "HSE06+SOC single point with band energies (18 atoms, 20 k-points, bands at 1 k-point): 84 s on 16 vCPUs (AMD EPYC).", "Together these used 39 vCPU-minutes."]}}